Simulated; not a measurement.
{"property": "XPS core-level shifts at a defect", "host": "zinc-blende GaAs", "formula": "GaAs", "space_group": "F-43m", "defect": "B on a site of Ga next to O on a site of As", "symbol": "B_Ga–O_As(-1)", "charge": -1, "series": ["Core-level shifts of O in zinc-blende GaAs", "Core-level shifts of B in zinc-blende GaAs", "Core-level shifts of the host's atoms around a guest on a site of Ga next to O on a site of As in zinc-blende GaAs"], "method": "Every value is calculated by DFT, and not measured, in the plane-wave PAW program VASP 6.6.1. The cell has 216 sites, on a lattice from r²SCAN in our DFT code, with one mean-value k-point, a cutoff of 410 eV, a finer grid for the density than usual and the PAW files As_GW, B_GW, Ga_GW and O. The Ga that gets a hole has Ga_d_GW instead, whose d shell is in the valence, both with the hole and without, but not in the relaxation or the table of atoms. The start is the lowest state of this charge in an earlier search of many sites, shapes and spins, in r²SCAN and HSE06. Its relaxation is in the meta-GGA r²SCAN, as a closed shell. That state's bonds, charges and core levels are used to choose at most three atoms, within 5.5 Å of the defect. On that structure, r²SCAN, the screened hybrid HSE06 and the GGA PBEsol give each one's binding energy as the difference of two total energies (ΔSCF), without and with a whole core hole. Its electron leaves the cell, the valence electrons relax, and the atoms and the other core electrons are held. The hole has no spin, and there is no spin–orbit coupling. Such an energy holds a constant of the PAW file, so only its shift is given, from a reference in the same supercell. Our own code aligns each cell with the perfect one by its far atoms' core levels, and takes out the potential of a charged defect's images, as Kumagai and Oba's point charges (Phys. Rev. B 89, 195205) in the crystal's calculated static permittivity. Bader charges are from critic2, with the smooth valence density summed in the whole density's basins, so they can differ from all-electron ones. The warm-ups start from neutral atoms' density, which in a charged cell draws a harmless warning from VASP's mixer (BRMIX).", "definitions": "A positive shift is to a higher binding energy. It's that between two peaks of one sample, with one Fermi level, in the limit of few defects. A defect that moves the Fermi level also moves all the peaks together, which isn't counted. A charged defect's own potential is counted, with no screening by free carriers or by a nearby defect of the other sign. The initial-state part is from the Kohn–Sham core level in the ground state, and the screening part is the rest, which is negative where the electrons screen the hole better than at the reference. The final state is the one that an SCF with a closed shell reached, and there are no satellites, widths or intensities. Few atoms lie beside a dilute defect, so a shift doesn't show that its peak could be seen. A small v is a vacancy.", "lab_check": "This method missed its lab check, whose mark was a mean miss of 25%. On 36 shifts of a host's atom with one or two known bonds changed, r²SCAN's mean miss was 0.63 eV, or 56% of the measured shifts' mean size (59% in HSE06 and 52% in PBEsol). Of the 34 that were measured at 0.3 eV or more, it gave 33 the right sign and 1 almost no shift, but it gave the smaller shift of Si–H in silicon the wrong sign. All are lines of O, C, Si, Ge or As, so no metal's line was checked, and none was measured at a lone defect in a bulk crystal. They are of the same bond at a surface, at an interface or in a film, where its strain, screening and charge differ. Our shift was too large in 13 of the 14 where our defect was charged (mostly O–H), and too small in 15 of the 22 where it was neutral. On 6 shifts between two forms of a guest, mostly in heavily doped or implanted samples, r²SCAN's mean miss was 2.55 eV (89%), with every sign right. Most of that miss is from two shifts in SiO₂ between forms of opposite charge, which it made about 2.5 times too large.", "known_error": "In our tests in r²SCAN, a cell about twice as large moved 35 shifts at 16 charged defects by a mean 0.02 eV (1.5% of their mean size) and at most 0.08, and 12 shifts at 6 neutral ones by a mean 0.04 eV (6%) and at most 0.15, at a deep defect in silicon. A cutoff of 600 eV with harder PAW files for the light elements moved 20 shifts by a mean 0.01 eV (0.7%). Like atoms' core levels in the perfect cells differ by up to 0.04 eV, and mostly by under 0.01, so a shift of under 0.1 eV means little. Searching 61 defects again, with three times the random moves, found a lower state at 7 of their 183 stable charges (4%).", "notes": ["With one k-point, atoms that should be alike beside a deep defect in silicon can differ in their places and shifts, and the most shifted of them is the one given. This host's narrow gap probably gives it the same error.", "In our test on one pair of gas molecules, the frozen core of this PAW file for B made the B 1s shift 7% larger than all-electron ΔSCF's in PySCF.", "r²SCAN gives the Ga with one O at GaAs's neutral interstitial O a 2p shift of −0.21 eV, but the 3d shifts measured at oxidised GaAs have the other sign, at +0.45 and +1.0 eV (Landgren 1984, 10.1116/1.582823). That isn't in the lab check's score, as the number of O on those Ga is unsure."], "lines": [{"line": "O 1s", "atom": "O1", "which": "the defect's own O", "neighbours_in_r²SCAN": "1 B at 1.31 Å and 1 Ga at 1.97 Å", "Bader_charge_in_r²SCAN_e": -1.5, "against": "the line of O_As(+1) in the same crystal", "note": "With the hole in the reference the far atoms feel only part of the charge that they do of a hole in the perfect crystal (73% in PBEsol). So some charge may have fallen towards that hole, or another final state may lie close by, and this shift is less sure.", "shift_eV": {"r²SCAN": -0.18, "HSE06": -0.24, "PBEsol": -0.14}, "agreement_between_methods": "The three methods agree on the sign. They span 0.10 eV, or 54% of their mean size.", "parts_in_r²SCAN_eV": {"initial_state": -0.96, "screening": 0.78}, "alignment_and_images_included_in_r²SCAN_eV": -0.36, "reference_sites_in_r²SCAN": [{"neighbours": "3 Ga at 2.02 Å", "Bader_charge_e": -1.17}]}, {"line": "B 1s", "atom": "B2", "which": "the defect's own B", "neighbours_in_r²SCAN": "1 O at 1.31 Å and 2 As at 2.13 Å", "Bader_charge_in_r²SCAN_e": 1.2, "against": "the line of B_Ga(0) in the same crystal", "shift_eV": {"r²SCAN": 0.35, "HSE06": 0.39, "PBEsol": 0.21}, "agreement_between_methods": "The three methods agree on the sign. They span 0.18 eV, or 57% of their mean size.", "parts_in_r²SCAN_eV": {"initial_state": -0.35, "screening": 0.7}, "alignment_and_images_included_in_r²SCAN_eV": -0.2, "reference_sites_in_r²SCAN": [{"neighbours": "4 As at 2.17 Å", "Bader_charge_e": 0.25}]}, {"line": "Ga 2p", "atom": "Ga3", "which": "the Ga whose bonds the defect changes most, or one of several such, which is on or near a site of its own, 2.0 Å from the nearest part of the defect", "neighbours_in_r²SCAN": "1 O at 1.97 Å and 3 As at 2.42 to 2.55 Å", "Bader_charge_in_r²SCAN_e": 0.92, "against": "the line of Ga in the perfect crystal", "shift_eV": {"r²SCAN": 0.24, "HSE06": 0.26, "PBEsol": 0.19}, "agreement_between_methods": "The three methods agree on the sign. They span 0.07 eV, or 30% of their mean size.", "parts_in_r²SCAN_eV": {"initial_state": 0.03, "screening": 0.21}, "alignment_and_images_included_in_r²SCAN_eV": -0.22, "reference_sites_in_r²SCAN": [{"neighbours": "4 As at 2.45 Å", "Bader_charge_e": 0.67}]}], "structure_in_r²SCAN": {"shape": "One O lies between the sites, with 1 B at 1.31 Å and 1 Ga at 1.97 Å. One B lies 0.96 Å from a 4-fold site of Ga, with 1 O at 1.31 Å and 2 As at 2.13 Å. A 4-fold site of As is empty, 1.36 Å from the O and 2.36 Å from the B. Those two atoms are 1.31 Å apart. Of the host's other atoms, these have drawn together: Ga–Ga from 4.01 to 2.76 Å.", "largest_force_eV_per_Å": 0.03, "triplet_above_the_closed_shell_at_this_structure_and_k_point_eV": 1.52, "references": {"B_Ga(0)": "One B lies on a 4-fold site of Ga, with 4 As at 2.17 Å.", "O_As(+1)": "One O lies 0.49 Å from a 4-fold site of As, with 3 Ga at 2.02 Å."}, "primitive_cell_Å": ["2.8340 -2.8341 0.0000", "-2.8340 0.0000 -2.8340", "2.8340 2.8341 0.0000"], "supercell_matrix": [[3, 6, 3], [3, 0, 3], [3, 0, -3]], "nearest_image_Å": 17}, "run_times": ["r²SCAN relaxation in VASP, with core levels and a triplet's single point, 3 runs (216 atoms): 1,408 to 3,541 s each on 16 vCPUs (AMD EPYC, Intel Xeon).", "r²SCAN relaxation of the perfect cell in VASP, with core levels (216 atoms): 655 s on 16 vCPUs (AMD EPYC).", "r²SCAN single point in VASP, and its Bader charges in critic2, 4 runs (216 atoms): 820 to 1,520 s each on 16 vCPUs (AMD EPYC, Intel Xeon).", "r²SCAN single points without a core hole and with each, in VASP, from a semilocal warm-up, 6 runs (216 atoms): 730 to 1,721 s each on 16 vCPUs (AMD EPYC, Intel Xeon).", "HSE06 single point without a core hole, in VASP, from a semilocal warm-up, 6 runs (216 atoms): 1,531 to 3,657 s each on 16 vCPUs (AMD EPYC, Intel Xeon).", "HSE06 single point with a core hole, in VASP, from a semilocal warm-up, 7 runs (216 atoms): 1,613 to 2,722 s each on 16 vCPUs (AMD EPYC, Intel Xeon).", "PBEsol single points without a core hole and with each, in VASP, from a semilocal warm-up, 6 runs (216 atoms): 333 to 1,222 s each on 16 vCPUs (AMD EPYC).", "PBEsol single point without a core hole, in VASP, from a semilocal warm-up (216 atoms): 140 s on 16 vCPUs (Intel Xeon)."]}